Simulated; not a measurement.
{"formula": "Ni2Pt6Ge", "space_group": "C2/m", "property": "magnetic ground state among collinear orders", "method": {"name": "r²SCAN", "program": "dft", "known_error": "On metals of V to Ni other than oxides and halides in our tests, it told rightly whether a magnet has a net moment or is an antiferromagnet in 82 of 96, made strong magnets' net moments 14% too large on average, and gave moments to 13 of 22 that have no magnetic order. Its competing phases and elements may have used any of our builds. Put on one zero, their energies agreed within 0.13 meV per atom in nine of ten, but about one magnetic run in fifty ended in another state."}, "notes": ["The moments are spins alone, and a site's is that within a sphere whose radius is about 0.4 of its atom's shortest bond.", "A label such as Pt1 counts that element's sites, in the structure's order.", "The values with spin–orbit coupling rest on a further run, with no atom moved and the spins started along c. All the others leave it out.", "Moments that are too large can reverse the polarisation's sign, as they do in iron.", "In our tests r²SCAN made most magnetic metals' net moments too large, a few by over half. A weak moment can be several times too large, and even a large one may not be real."], "caution": "Some of these results are doubtful; see the notes after them.", "values": {"magnetic_order": "ferromagnetic", "kind_of_order_is_decided_in_this_method": false, "net_moment_μB_per_formula_unit": 2.63, "magnetisation_T": 0.24, "site_moments_μB": {"Ni": 0.97, "Pt1": 0.16, "Pt2": 0.17, "Pt3": 0.1}, "spin_polarisation_at_fermi_level_percent": -30, "with_spin_orbit": {"sizes_of_spin_moments_μB": {"Ni": 0.92, "Pt": 0.12}, "net_spin_moment_μB_per_formula_unit": 2.41}, "without_it_on_the_same_k_points": {"sizes_of_spin_moments_μB": {"Ni": 0.97, "Pt": 0.14}, "net_spin_moment_μB_per_formula_unit": 2.58}, "list_of_orders": [{"order": "parallel spins", "energy_meV_per_magnetic_atom": 0}, {"order": "spins opposed in none of the Ni–Ni pairs at 3.88 Å, all at 4.31 Å, none at 4.51 Å and all at 4.67 Å", "energy_meV_per_magnetic_atom": 1.3}, {"order": "spins opposed in none of the Ni–Ni pairs at 3.88 Å, none at 4.31 Å, all at 4.51 Å and none at 4.67 Å", "energy_meV_per_magnetic_atom": 10.5}, {"order": "spins opposed in all of the Ni–Ni pairs at 3.88 Å, all at 4.31 Å, half at 4.51 Å and half at 4.67 Å", "energy_meV_per_magnetic_atom": 13.2}]}, "structure": {"cell": {"a": 8.559, "b": 3.88, "c": 8.037, "beta": 104.56}, "sites": [["Ni", "4i", 0.3148, 0, 0.7618], ["Pt", "4i", 0.0099, 0, 0.3153], ["Pt", "4i", 0.338, 0, 0.4465], ["Pt", "4i", 0.3442, 0, 0.0959], ["Ge", "2a", 0, 0, 0]], "relaxed_in": "r²SCAN", "starting_structure": "a calculated one from the Alexandria database"}, "ground_state": {"method": "r²SCAN", "program": "dft", "energy_above_hull_meV_per_atom": 53}, "notes_on_the_results": {"notes": ["By their coarse meshes of k-points, the list's energies can be several meV off.", "The polarisation is averaged over about 0.1 eV, and is negative since it favours the minority spin.", "The magnetic order is undecided, since the lowest states are too close to rank with confidence. One of them has opposed spins and no net moment, and the values are for another.", "This is the lowest state found from 14 collinear starts. The list's distances and energies, per Ni, are from rougher runs with fewer k-points, on the structure relaxed from parallel spins. With the two compared states relaxed and with the full k-points, the best other state lies 2.4 meV per Ni higher. The list leaves out further states, from +15.7 up."]}}